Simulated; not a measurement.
{"formula": "La2Ag2Au3", "space_group": "Cmcm", "property": "electric field gradients and quadrupole couplings", "method": {"name": "r²SCAN", "program": "dft", "known_error": "These runs use's own PAW data, which differ from the ground state's."}, "notes": ["The gradients are for atoms at rest. Vzz is the tensor's principal value of largest size. A coupling is the size of eQVzz/h, for the isotope's tabulated quadrupole moment Q (Stone, IAEA, INDC(NDS)-0833, 2021). A site's number counts its element's sites in the structure's order.", "Spin–orbit coupling is left out, which can move the gradients at and beside Au. In our tests it moved some heavy elements' by next to nothing, and Bi's in Bi₂Se₃ by over half."], "caution": "Some of these results are doubtful; see the notes after them.", "structure": {"cell": {"a": 4.175, "b": 19.851, "c": 8.043}, "sites": [["La", "4c", 0, 0.063, 0.25], ["La", "4c", 0, 0.845, 0.25], ["Ag", "8f", 0, 0.3088, 0.5491], ["Au", "4c", 0, 0.2276, 0.25], ["Au", "8f", 0, 0.4392, 0.0736]], "relaxed_in": "r²SCAN", "starting_structure": "a calculated one from the Alexandria database"}, "values": {"sites": {"La1": {"Vzz_1e21_V_per_m2": -2.17, "asymmetry": 0.0, "isotope": "139La", "quadrupole_coupling_size_MHz": 10.8, "highest_NQR_line_MHz": 2.31}, "La2": {"Vzz_1e21_V_per_m2": 5.1, "asymmetry": 0.65, "isotope": "139La", "quadrupole_coupling_size_MHz": 25.4, "highest_NQR_line_MHz": 5.2}, "Ag": {"Vzz_1e21_V_per_m2": -2.18, "asymmetry": 0.81}, "Au1": {"Vzz_1e21_V_per_m2": 24.6, "asymmetry": 0.64, "Vzz_axis": "along b", "isotope": "197Au", "quadrupole_coupling_size_MHz": 326, "highest_NQR_line_MHz": 174}, "Au2": {"Vzz_1e21_V_per_m2": 28.1, "asymmetry": 0.38, "Vzz_axis": "along a", "isotope": "197Au", "quadrupole_coupling_size_MHz": 371, "highest_NQR_line_MHz": 190}}}, "ground_state": {"method": "r²SCAN", "program": "dft", "energy_above_hull_meV_per_atom": 28, "magnetic_order": "none"}, "notes_on_the_results": {"notes": ["By Löwdin's projections in the DFT code, Au1's d orbitals hold 9.71 electrons, and dxy + dx²−y² − (dxz + dyz)/2 − dz² is +0.04, with z along the axis of Vzz; Au2's d orbitals hold 9.64 electrons, and dxy + dx²−y² − (dxz + dyz)/2 − dz² is 0.00, with z along the axis of Vzz. These counts move charge from anions to cations, so they compare only between sites with like neighbours, and to about 0.03 electron. A positive imbalance makes Vzz more positive, but uneven p orbitals, which aren't counted, often outweigh it.", "The gradient at Au1 and Au2 is less sure than the known error says. Those of linear gold(I) were 11 to 38% too small, and those of square-planar gold(III) up to 1.9 mm/s off, most of all where the measured one is near zero.", "At La1, La2 and Ag, a coarser mesh of k-points may change the gradient by up to a quarter, or by 0.04 × 10²¹ V/m² where it is small.", "Where the asymmetry is near 1, Vzz's sign and axis say little."]}, "run_times": {"this_property": ["r²SCAN single point with electric field gradients (14 atoms, 600 k-points): 3.4 min on 4 vCPUs (Intel Xeon).", "r²SCAN single point with electric field gradients on a coarser k-mesh as a check (14 atoms, 270 k-points): 52 s on 4 vCPUs (Intel Xeon).", "r²SCAN single point (14 atoms, 270 k-points): 23 s on 16 vCPUs (AMD EPYC).", "Together these used 23 vCPU-minutes."]}}